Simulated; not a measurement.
{"formula": "LiCdMoF6", "space_group": "P-31c", "property": "refractive index and optical absorption", "method": {"name": "r²SCAN+U by independent particles, moved to HSE06's gap, without excitons, local fields, phonons or spin–orbit coupling", "program": "dft", "known_error": "We have no test on magnets, and in our tests on 54 other crystals with direct gaps over 1.2 eV, it missed the refractive index measured below the gap by 3% on average."}, "notes": ["In a magnet one shift for all transitions is crude, and those within an ion's own shell, which colour many such crystals, are missing.", "The onsets share the error of HSE06's gap. In our one test on a magnet of a 4d or 5d metal HSE06's gap was about 2 eV wider than the measured one, and in 44 magnetic insulators of 3d metals it missed by 0.7 eV on average.", "The remaining notes are on the crystal's structure and ground state.", "The gap in r²SCAN+U may be too narrow, but a U on Mo or W can also open a gap in a crystal that is really a metal.", "r²SCAN+U can choose the wrong magnetic order, or give one to a crystal that really has none."], "caution": "The crystal's structure or ground state is in some doubt; see the notes after the results.", "values": {"refractive_index_at_long_wavelengths": 1.58, "electronic_permittivity": 2.49, "refractive_index_at_589_nm": 1.59, "refractive_index_at_589_nm_by_polarisation": {"across c": 1.6, "along c": 1.58}, "birefringence_at_long_wavelengths": 0.018, "birefringence_at_589_nm": 0.019, "abbe_number": 54, "onset_of_direct_absorption_at_1_per_μm_eV": 4.51, "onset_above_band_gap_eV": 1.11, "onset_of_direct_absorption_at_10_per_μm_eV": 7.3, "direct_absorption_at_589_nm_per_μm": 0, "efficiency_of_an_ideal_solar_cell_0.5_μm_thick_by_direct_absorption_percent": 0.2}, "structure": {"cell": {"a": 5.286, "c": 9.533}, "sites": [["Li", "2c", "1/3", "2/3", 0.25], ["Cd", "2b", 0, 0, 0], ["Mo", "2d", "2/3", "1/3", 0.25], ["F", "12i", 0.0063, 0.3492, 0.1356]], "relaxed_in": "r²SCAN+U (U = 2.7 eV on Mo)", "starting_structure": "a calculated one from the Alexandria database"}, "ground_state": {"method": "r²SCAN+U", "program": "dft", "energy_above_hull_meV_per_atom": 3, "magnetic_order": "ferromagnetic", "kind_of_order_is_decided_in_this_method": false}, "notes_on_the_results": {"notes": ["Every transition is moved up by 0.16 eV, which makes the least direct gap 3.40 eV, as in HSE06. That is also its band gap.", "The transition across r²SCAN+U's least direct gap, at Γ, is forbidden or nearly so: its Kane energy 2|p|²/m is under 0.01 eV. No transition at that point up to 3.0 eV higher has a mean Kane energy of 1 eV.", "Direct absorption that is under 1 per μm, but can still matter in a thick piece, begins at the least direct gap of 3.40 eV.", "Up to 10 eV, the mean ε₂, smoothed by 0.1 eV, has peaks of 0.18 at 4.7 eV and 3.0 at 8.8 eV.", "The remaining notes are on the crystal's structure and ground state.", "The magnetic order is undecided, since the lowest states are too close to rank with confidence.", "The gap depends on the order: in r²SCAN+U and on the same k-points, another state, with opposed spins and no net moment, has a gap that is 0.19 eV wider."]}, "run_times": {"this_property": ["HSE06 single point, 2 runs (18 atoms, 32 k-points, spin-polarised): 17 to 21 s each on 16 vCPUs (AMD EPYC).", "PBEsol+U single point (18 atoms, 12 k-points, spin-polarised): 14 s on 4 vCPUs (Intel Xeon).", "r²SCAN+U single point with independent-particle optics (18 atoms, 192 k-points, 144 bands, k·p interpolation between the k-points, spin-polarised): 37 s on 16 vCPUs (AMD EPYC).", "r²SCAN+U single point with independent-particle optics (18 atoms, 192 k-points, 1 k-point for the optics, 38 empty bands, spin-polarised): 21 s on 16 vCPUs (Intel Xeon).", "Together these used 27 vCPU-minutes."]}}